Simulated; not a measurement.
{"formula": "LaPd2GeP", "space_group": "I4mm", "property": "Bader charges", "method": {"name": "r²SCAN, with Bader's analysis of the density", "program": "our DFT code", "known_error": "In our tests on over 100 crystals, our DFT code's and VASP's mean charges of an element differed by 0.01 e in the median, and by about 0.3 e at most, in perchlorates, where our DFT code's match a calculation with all the electrons."}, "notes": ["A Bader charge is not an oxidation state: in a salt it's usually smaller, and in an alloy it also counts how the atoms share the space.", "Our own script averages the atoms' charges, and gives any maximum of the density on a bond between two like atoms of a non-metal or metalloid to those atoms.", "Electrons between the atoms, as in an electride, count as an atom's unless the density has a maximum there."], "values": {"mean_charges_e": {"La": 1.61, "Pd": -0.41, "Ge": -0.06, "P": -0.72}, "mean_basin_volumes_Å3": {"La": 20.9, "Pd": 18.1, "Ge": 17.0, "P": 18.5}}, "structure": {"cell": {"a": 4.279, "c": 10.121}, "sites": [["La", "2a", 0, 0, 0], ["Pd", "4b", 0, 0.5, 0.244], ["Ge", "2a", 0, 0, 0.3784], ["P", "2a", 0, 0, 0.6157]], "relaxed_in": "r²SCAN", "starting_structure": "a calculated one from the Open Quantum Materials Database"}, "ground_state": {"method": "r²SCAN", "program": "our DFT code", "energy_above_hull_meV_per_atom": 42, "magnetic_order": "none"}, "run_times": {"this_property": ["Our DFT code, r²SCAN single point with Bader charges (5 atoms, 972 k-points): 22 s on 4 vCPUs (AMD EPYC)."]}}